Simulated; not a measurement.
{"formula": "FePd2Pt6", "space_group": "P4_2/mnm", "property": "relaxed structure and formation energy", "method": {"name": "r²SCAN", "program": "our DFT code", "known_error": "On magnetic metals in our tests, it missed measured formation enthalpies by 0.08 eV per atom and volumes by 2% on average. Its competing phases and elements may have used any of our builds. Put on one zero, their energies agreed within 0.13 meV per atom in nine of ten, but about one magnetic run in fifty ended in another state."}, "notes": ["A learned potential took the relaxation's first steps, and DFT finished it. No distortion of lower symmetry was looked for, except any that an order of spins or orbitals brings, so the crystal may be unstable against one.", "The values with spin–orbit coupling rest on a further run, with no atom moved and the spins started along c. All the others leave it out. In our tests on six compounds, our DFT code and VASP differed by 0.01 eV per atom on average in the coupling's effect on the formation energy.", "The hull is built from a list of measured and predicted phases of these elements, in the same method. Most of those were relaxed by a learned potential and then loosely by DFT, which in a few left the potential's cell as it was.", "In our tests the cohesive energies of 22 transition metals missed by 0.4 eV per atom on average, and a compound carries its elements' errors in proportion.", "The states at the Fermi level are averaged over about 0.1 eV.", "A label such as Pt1 counts that element's sites, in the structure's order.", "The formation energy is relative to ferromagnetic bcc Fe, fcc Pd (ferromagnetic in r²SCAN, unlike the real metal; the moments lower that metal by about 10 meV per Pd atom) and fcc Pt.", "Our list of phases has no other structure of this formula, so none was compared.", "r²SCAN puts the magnetic metals Cr, Fe and Co too low in energy beside many of their compounds, so one that has been made can seem unstable, most of all where that element is among its competing phases. In our tests, the formation energies of CoSb, Co₂P, Zr₂Co, HfCo₂, FeGe, FeSi and Cr₃Si lay about 0.1 to 0.2 eV per atom above measured ones, but those of Pt's alloys with Cr or Fe (CrPt₃, FePt, FePt₃ and Fe₃Pt) lay about as far below.", "r²SCAN can give a metal moments that are too large, or that the real one lacks, and can choose the wrong order."], "values": {"formation_energy_eV_per_atom": -0.168, "energy_above_hull_meV_per_atom": 4, "cohesive_energy_eV_per_atom": 5.38, "band_gap_eV": 0.0, "states_at_fermi_level_per_eV_per_atom": 0.84, "unenhanced_sommerfeld_coefficient_mJ_per_K2_per_mol_of_atoms": 1.99, "density_g_per_cm3": 17.83, "volume_Å3_per_atom": 14.89, "magnetic_order": "ferromagnetic", "kind_of_order_is_decided_in_this_method": true, "net_moment_μB_per_formula_unit": 5.84, "formation_energy_with_spin_orbit_eV_per_atom": -0.157, "band_gap_with_spin_orbit_eV": 0.0, "states_at_fermi_level_with_spin_orbit_per_eV_per_atom": 0.94, "dimensions_of_bonding": 3, "is_polar": false, "nearest_neighbours_Å": {"Pd–Pt": 2.7, "Fe–Pt": 2.72, "Pt–Pt": 2.73}, "neighbours": {"Fe": "8 Pt (4 at 2.72 and 4 at 2.74 Å) and 4 Pd at 2.72 Å [cuboctahedron]", "Pd": "10 Pt at 2.70 to 2.83 Å and 2 Fe at 2.72 Å [cuboctahedron]", "Pt1": "4 Pd (2 at 2.70 and 2 at 2.83 Å), 2 Fe at 2.72 Å and 6 Pt (4 at 2.73 and 2 at 2.82 Å) [cuboctahedron]", "Pt2": "8 Pt at 2.73 to 2.84 Å, 1 Fe at 2.74 Å and 3 Pd (2 at 2.74 and 1 at 2.80 Å) [cuboctahedron]"}, "shortest_distances_of_other_pairs_Å": {"Pd–Pd": 3.83, "Fe–Fe": 3.88}, "lowest_mixture_of_other_formulas": [{"formula": "FePd2Pt5", "space_group": "I4/mmm", "share_of_atoms": 0.711, "formation_energy_eV_per_atom": -0.191, "structure_is_from": "Alexandria"}, {"formula": "FePt8", "space_group": "I4/mmm", "share_of_atoms": 0.2, "formation_energy_eV_per_atom": -0.168, "structure_is_from": "Alexandria"}, {"formula": "PdPt", "space_group": "R-3m", "share_of_atoms": 0.089, "formation_energy_eV_per_atom": -0.04, "structure_is_from": "the Materials Project"}], "energy_above_that_mixture_meV_per_atom": 4}, "structure": {"cell": {"a": 8.316, "c": 3.877}, "sites": [["Fe", "2a", 0, 0, 0], ["Pd", "4f", 0.3372, 0.3372, 0], ["Pt", "4g", 0.3377, 0.6623, 0], ["Pt", "8i", 0.0012, 0.3292, 0]], "relaxed_in": "r²SCAN", "before_relaxation": {"source": "a guess, made by putting other elements into another crystal's structure, and relaxing or resizing it with learned potentials", "space_group": "P4_2/mnm", "cell": {"a": 8.315, "c": 3.888}, "sites": [["Fe", "2a", 0, 0, 0], ["Pd", "4f", 0.3365, 0.3365, 0], ["Pt", "4g", 0.3382, 0.6618, 0], ["Pt", "8i", 0.0002, 0.329, 0]]}}, "notes_on_the_results": {"notes": ["The relaxed crystal is itself among the listed phases, one built by analogy with a form of FeNi₂Pt₆."]}, "run_times": {"relaxation_and_ground_state": ["The learned potential PET-OMat, first guess at the structure, which DFT may not use (18 atoms): 8 s on 4 vCPUs (Intel Xeon).", "Our DFT code, r²SCAN single point, 4 runs (18 atoms): from 18 s (32 k-points, spin-polarised) to 45 s (108 k-points, spin-polarised, light settings) on 4 vCPUs, summing to 2.0 min.", "Our DFT code, r²SCAN single point, 7 runs (spin-polarised): from 14 s (18 atoms, 108 k-points, light settings) to 57 s (72 atoms, 40 k-points, light settings) on 16 vCPUs, summing to 3.8 min.", "Our DFT code, r²SCAN relaxation, 3 runs (spin-polarised, 4 steps): from 30 s (18 atoms, 350 k-points) to 1.9 min (36 atoms, 80 k-points) on 16 vCPUs, summing to 2.9 min.", "Our DFT code, r²SCAN relaxation (36 atoms, 80 k-points, spin-polarised, 5 steps): 16 min on 32 vCPUs (Intel Xeon).", "Our DFT code, r²SCAN single point, 2 runs (36 atoms, 162 k-points, spin-polarised): 4.9 to 20 min each on 32 vCPUs.", "Our DFT code, r²SCAN single point with band energies (18 atoms, 350 k-points, bands at 109 k-points, spin-polarised): 71 s on 16 vCPUs (Intel Xeon).", "Our DFT code, r²SCAN single point with density of states (18 atoms, 64 k-points, 512-point k-mesh for the density of states, spin-polarised): 29 s on 16 vCPUs (Intel Xeon).", "Our DFT code, r²SCAN+SOC single point with density of states (18 atoms, 64 k-points, 512-point k-mesh for the density of states): 98 s on 16 vCPUs (Intel Xeon).", "Together these used 25 vCPU-hours."]}}